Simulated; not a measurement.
{"formula": "CoGa2O4", "space_group": "Imma", "property": "the band gap in LAK, TASK, mTASK or HLE17, semilocal stand-ins for a hybrid", "method": {"name": "a meta-GGA made for gaps, starting from the crystal as relaxed in r²SCAN+U (U = 2.3 eV on Co)", "program": "VASP 6.6.1", "settings": {"functional": "LAK"}, "run_in": "LAK", "in_general": "Each meta-GGA is self-consistent on the ground state's structure and magnetic order, without spin–orbit coupling. Against measured gaps, our mean signed errors for s–p semiconductors and for insulators over 4.5 eV were: TASK +0.1 and −0.5 eV, mTASK +0.4 and +0.5, LAK −0.2 and −2.4, HLE17 −0.3 and −1.7, and r²SCAN −0.6 and −2.5. All were low for oxides with empty d shells, and TASK averaged −0.7 in oxides and fluorides. VASP gives the levels, and our own scripts find the band edges. Any check in GPAW calls Libxc through a wrapper of our own for LAK and HLE17, and makes some of its PAW files afresh.", "caveats": ["The real crystal is a cubic spinel with somewhat over half its Co on octahedral sites, mixed with Ga, and the rest on tetrahedral ones. This is an ordered model with all of it on octahedral sites, in Imma, whose a and b axes lie at 45° to the cube's."]}, "structure": {"cell": {"a": 5.794, "b": 5.935, "c": 8.356}, "sites": [["Co", "4c", 0.25, 0.25, 0.25], ["Ga", "4a", 0, 0, 0], ["Ga", "4e", 0, 0.25, 0.6345], ["O", "8h", 0, 0.0043, 0.235], ["O", "8i", 0.2349, 0.25, 0.9978]], "relaxed_in": "r²SCAN+U (U = 2.3 eV on Co)", "starting_structure": "a calculated one from the Alexandria database"}, "values": {"band_gap_in_LAK_in_eV": 0.99, "excess_of_the_least_direct_gap_over_the_band_gap_in_LAK_in_eV": 0}, "notes_on_the_results": {"notes": ["Band gap in LAK, by VASP, on the structure and in the magnetic order that r²SCAN+U gave: 0.99 eV, direct. That is in the zone of the magnetic cell, which is twice as large as the crystal's primitive cell and folds its bands. It has no U, but was started by a run in r²SCAN with one, in the ground state's filling of the d orbitals, and kept that filling.", "Band gap in r²SCAN+U itself, by our DFT code in the ground state: 1.70 eV, direct.", "Moments within atomic spheres in LAK: Co 2.58 μB (r²SCAN+U has 2.59)."]}, "run_times": {"this_calculation": ["VASP, LAK ground state and band-edge search, including its r²SCAN+U start (28 atoms, 36 k-points, spin-polarised): 60 min on 16 vCPUs (AMD EPYC)."]}}